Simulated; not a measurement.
{"formula": "ZrS3", "space_group": "P2_1/m", "property": "spin–orbit splittings at the band edges", "method": {"name": "r²SCAN with spin–orbit coupling", "program": "dft", "known_error": "In our tests on 11 semiconductors with no atom heavier than tellurium, r²SCAN's split-off energies were typically 5% under the measured ones (in Carrier and Wei, arXiv:cond-mat/0403409), while its gaps are usually too narrow, and its spin splittings have had only one test against measurement (Sakano et al., arXiv:1205.3005)."}, "notes": ["The bands, and so the gap, were made self-consistent with spin–orbit coupling, with no atom moved.", "The crystal has an inversion, which with time reversal keeps every level twofold, so no band's spins are split.", "Coordinates of k are in the reciprocal axes of the conventional cell.", "The remaining notes are on the crystal's structure and ground state.", "The gap in r²SCAN+rVV10 is typically 20 to 30% too narrow, by our tests."], "values": {"r²SCAN_gap_without_the_coupling_eV": 1.46, "r²SCAN_gap_with_the_coupling_eV": 1.45, "valence_top_at": "near k = (0.22, 0, −0.05)", "conduction_bottom_at": "zone-boundary point k = (0, 0, 0.5)", "valence_spin_splitting_meV": 0, "valence_spin_splitting_coefficient_α_eV_Å": 0, "conduction_spin_splitting_meV": 0, "conduction_spin_splitting_coefficient_α_eV_Å": 0}, "measured": ["Measured: optical gap 2.17 eV (monoclinic, single crystal, optical transmission).", "Measured: optical gap 2.0 eV (rounded literature value).", "Measured: optical gap 2.2 eV (ZrSe3 type, optical absorption)."], "structure": {"cell": {"a": 5.147, "b": 3.637, "c": 9.014, "beta": 97.38}, "sites": [["Zr", "2e", 0.2153, 0.25, 0.3453], ["S", "2e", 0.0274, 0.25, 0.8284], ["S", "2e", 0.626, 0.25, 0.8316], ["S", "2e", 0.7375, 0.25, 0.4456]], "relaxed_in": "r²SCAN+rVV10", "starting_structure": "a calculated one from the Materials Project"}, "ground_state": {"method": "r²SCAN+rVV10", "program": "dft", "energy_above_hull_meV_per_atom": 0, "magnetic_order": "none"}, "notes_on_the_results": {"notes": ["Without the coupling, neither edge is a threefold level that lies clear of the other bands, so no split-off energy is given."]}, "run_times": {"this_property": ["r²SCAN single point, 2 runs (8 atoms): 2 s (60 k-points) and 5 s (210 k-points) on 4 vCPUs (AMD EPYC).", "r²SCAN single point with band energies, 3 runs (8 atoms, 60 k-points): from 3 s (bands at 10 k-points) to 6 s (bands at 125 k-points) on 4 vCPUs (AMD EPYC), summing to 13 s.", "r²SCAN+SOC single point with band energies (8 atoms, 60 k-points, with a search for the band edges): 2.2 min on 16 vCPUs (AMD EPYC).", "Together these used 37 vCPU-minutes."]}}